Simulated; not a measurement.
{"material": "PtSn₄ on CdS(0001)", "family": "metallic compounds on III–V and II–VI semiconductors", "design": {"semiconductor": "CdS", "face": "(0001)", "contact": "PtSn4"}, "name": "PtSn₄ on CdS(0001)", "semiconductor": "CdS", "semiconductor_face": "(0001)", "contact": "PtSn4", "contact_structure": "relaxed from COD 1522862", "contact_space_group": "Ccce", "spin": "none, so any magnetic order is left out", "terminating_element": null, "segregated_element": null, "method": "Periodic cells of alternating semiconductor and contact, each with two interfaces and its own orientation of the contact, which takes the strain. The learned potential PET-MAD chose each cell's endings and arrangement. Our DFT code then relaxed all but the semiconductor's middle in r²SCAN (with that build's own PAW datasets, at 570 eV). That build's own runs of the bulk crystals set its energies and levels against tables of the crystals' lattices, energies of formation and HSE06 band edges. Those tables and the comparison with measurements were made beforehand, with older builds of our DFT code. The potential searched the cell twice, on slabs with 6 and with 12 Å of the contact, and the first structure was kept unless the second was over 0.02 J/m² lower by that potential. A barrier joins r²SCAN's Fermi level to the bulk's HSE06 band edges through the electrostatic potential in that middle, with spin–orbit coupling in the valence edge. It is the named face's, and the interface energy is the mean of that face's and the opposite one's. The interface energy is against the bulk semiconductor and the strained contact, whose strain energy is the learned potential's, at the chemical potentials given, which are in the middle of any range that is left free, and against the pure element for any added atoms. That with no reservoir has each cell at the potentials that favour it least, of those that the two crystals allow. A relaxation has settled once its forces are under 0.12 eV/Å and the next step promises under 0.03 eV, or once they are under 0.35 eV/Å and two steps have gained under 0.03 eV.", "check_against_measurements": {"summary": "This method failed its comparison with measurements on such contacts. Against 47 published barriers of cleanly laid contacts on III–V crystals, nearly all pure metals and two on an antimony-covered face, it was 0.30 eV off (root mean square), and 0.19 eV too low on average. The difference between two contacts on one crystal was 0.22 eV off, which is worse than the 0.17 eV of predicting none, though the difference between two semiconductors under one metal did beat that. These compounds, the ordered alloys and interface energies are unchecked. So these values are this method's, and aren't known to be a real contact's.", "properties": {}}, "notes": ["with one cell, the barrier is that of the arrangement found, and another search could give a different one", "on this polar face the barrier is rough, as the potential's slope in the semiconductor's middle is followed in a straight line to the face", "every interface is clean and at 0 K; the search lets the outer 3 to 4 Å of each crystal mix, which for a reactive metal can take up most or all of the contact, as that may be only 11 Å thick", "the search is short and can miss the lowest arrangement, and the barriers have no image lowering or band bending", "the k-mesh is shifted to leave out the zone's centre, so states at a band's very edge aren't sampled; a negative barrier means that the Fermi level lies in the band, and its size is rough", "VASP supplied the band edges' small steps from the k-mesh to the true extrema, and the spin–orbit shift", "the search could add or remove outer atoms, so the element that meets the contact needn't be the one that usually ends this face", "the comparison with measurements above has no II–VI crystal; in a separate one, electron barriers on ZnS, ZnTe and CdTe were nearly 0.4 eV too low"], "caution": "Some of these results are doubtful; see the notes after them.", "electron_barrier_eV": -0.09, "hole_barrier_eV": 2.25, "hse06_band_gap_eV": 2.16, "interface_energy_J_per_m2": 0.6, "interface_energy_with_no_reservoir_J_per_m2": 1.06, "values_are": "means over the cells", "cells_without_a_result": 0, "barrier_standard_error_eV": 0.14, "barrier_standard_error_is": "from the 0.14 eV by which such a contact's cells usually scatter", "chemical_potentials_against_the_elements_eV": {"Cd": -0.81, "S": -0.81, "Pt": -0.8, "Sn": -0.2}, "cells": [{"contact_face": "(001)", "contact_strains_percent": [-1.5, -4.1], "area_angstrom2": 105.4, "formula": "Cd49Pt12S56Sn50", "electron_barrier_eV": -0.09, "hole_barrier_eV": 2.25, "interface_energy_J_per_m2": 0.6, "rough_electron_barrier_at_the_opposite_face_eV": 0.18, "depth_of_the_deepest_atom_whose_bonding_differs_from_the_bulks_angstrom": 3.9, "k_mesh": [4, 4, 1], "largest_force_eV_per_angstrom": 0.052, "relaxation_settled": true, "thickest_mixed_layer_angstrom": 0.3, "contact_atoms": 62, "contact_atoms_over_3.6_angstrom_from_the_semiconductors": 45, "structure_from_the_learned_potential": {"lattice_angstrom": [[-2.085, 10.835, 0.0], [-8.341, -7.223, 0.0], [0.097, 2.603, 40.52]], "species": ["Sn", "Sn", "Sn", "Sn", "Sn", "Sn", "Sn", "Sn", "Sn", "Sn", "Sn", "Pt", "Pt", "Pt", "Sn", "Sn", "Sn", "Sn", "S", "Sn", "Sn", "Sn", "S", "S", "S", "S", "S", "S", "S", "Cd", "Cd", "Cd", "Cd", "Cd", "Cd", "Cd", "S", "S", "S", "S", "S", "S", "S", "Cd", "Cd", "Cd", "Cd", "Cd", "Cd", "Cd", "S", "S", "S", "S", "S", "S", "S", "Cd", "Cd", "Cd", "Cd", "Cd", "Cd", "Cd", "S", "S", "S", "S", "S", "S", "S", "Cd", "Cd", "Cd", "Cd", "Cd", "Cd", "Cd", "S", "S", "S", "S", "S", "S", "S", "Cd", "Cd", "Cd", "Cd", "Cd", "Cd", "Cd", "S", "S", "S", "S", "S", "S", "S", "Cd", "Cd", "Cd", "Cd", "Cd", "Cd", "Cd", "S", "S", "S", "S", "S", "S", "S", "Cd", "Cd", "Cd", "Cd", "Cd", "Cd", "Cd", "S", "S", "S", "S", "S", "S", "Sn", "Sn", "Sn", "Sn", "Sn", "Sn", "Sn", "Sn", "Pt", "Pt", "Pt", "Sn", "Sn", "Sn", "Sn", "Sn", "Sn", "Sn", "Sn", "Sn", "Sn", "Sn", "Sn", "Pt", "Pt", "Pt", "Sn", "Sn", "Sn", "Sn", "Sn", "Sn", "Sn", "Sn", "Sn", "Sn", "Sn", "Sn", "Pt", "Pt", "Pt"], "cartesian_positions_angstrom": [[-4.113, 7.423, -18.345], [-3.353, -0.766, -18.266], [-8.225, -4.619, -18.233], [-7.466, 3.911, -18.254], [-1.391, 5.118, -18.241], [-5.92, 1.408, -18.025], [-5.046, -3.947, -17.35], [-9.169, 0.92, -17.164], [-6.706, -1.571, -17.16], [-0.408, -0.272, -17.066], [-4.349, 4.236, -16.621], [-2.718, 6.377, -16.326], [-6.835, -5.794, -16.148], [-4.68, -0.025, -16.055], [-3.377, 2.037, -14.939], [-2.479, -1.082, -15.002], [-6.415, 5.338, -14.868], [-7.998, 2.718, -14.911], [-4.265, 7.256, -14.784], [-8.754, -4.643, -14.702], [-9.204, -1.691, -14.678], [-6.748, -0.025, -14.441], [-4.159, 2.412, -12.389], [-2.135, -1.084, -12.362], [-6.378, 5.939, -12.316], [-1.92, 5.933, -12.246], [-8.445, 2.419, -12.258], [-8.38, -4.806, -12.154], [-6.238, -1.134, -12.082], [-4.133, 7.201, -11.9], [-6.299, 3.539, -11.419], [-6.272, -3.587, -11.378], [-4.137, 0.079, -11.318], [-0.06, -0.005, -11.357], [-2.164, 3.595, -11.306], [-8.361, 0.044, -11.227], [-4.181, 7.223, -9.152], [-6.236, 3.621, -8.896], [-6.242, -3.623, -8.854], [-4.151, -0.005, -8.811], [-0.029, -0.001, -8.841], [-2.104, 3.631, -8.806], [-8.364, 0.029, -8.738], [-6.174, 6.057, -8.061], [-2.192, 6.079, -8.046], [-2.085, -1.312, -8.045], [-6.257, -1.21, -8.032], [-8.345, -4.808, -8.028], [-8.332, 2.47, -8.024], [-4.18, 2.401, -8.014], [-8.341, -4.816, -5.5], [-2.085, 6.019, -5.5], [-6.256, -1.204, -5.5], [-8.341, 2.408, -5.5], [-2.085, -1.204, -5.5], [-4.17, 2.408, -5.5], [-6.256, 6.019, -5.5], [-6.256, -3.612, -4.666], [-8.341, -0.0, -4.666], [-4.17, -0.0, -4.666], [-6.256, 3.612, -4.666], [0.0, 0.0, -4.666], [-2.085, 3.612, -4.666], [-4.17, 7.223, -4.666], [-6.256, -3.612, -2.112], [-8.341, -0.0, -2.112], [-4.17, -0.0, -2.112], [-6.256, 3.612, -2.112], [0.0, 0.0, -2.112], [-2.085, 3.612, -2.112], [-4.17, 7.223, -2.112], [-8.341, -4.816, -1.277], [-2.085, 6.019, -1.277], [-6.256, -1.204, -1.277], [-8.341, 2.408, -1.277], [-2.085, -1.204, -1.277], [-4.17, 2.408, -1.277], [-6.256, 6.019, -1.277], [-8.341, -4.816, 1.277], [-2.085, 6.019, 1.277], [-6.256, -1.204, 1.277], [-8.341, 2.408, 1.277], [-2.085, -1.204, 1.277], [-4.17, 2.408, 1.277], [-6.256, 6.019, 1.277], [-6.256, -3.612, 2.112], [-8.341, -0.0, 2.112], [-4.17, -0.0, 2.112], [-6.256, 3.612, 2.112], [0.0, 0.0, 2.112], [-2.085, 3.612, 2.112], [-4.17, 7.223, 2.112], [-6.256, -3.612, 4.666], [-8.341, -0.0, 4.666], [-4.17, -0.0, 4.666], [-6.256, 3.612, 4.666], [0.0, 0.0, 4.666], [-2.085, 3.612, 4.666], [-4.17, 7.223, 4.666], [-8.341, -4.816, 5.5], [-2.085, 6.019, 5.5], [-6.256, -1.204, 5.5], [-8.341, 2.408, 5.5], [-2.085, -1.204, 5.5], [-4.17, 2.408, 5.5], [-6.256, 6.019, 5.5], [-4.127, 2.434, 8.025], [-8.219, -4.732, 8.047], [-2.1, 6.047, 8.058], [-8.382, 2.318, 8.062], [-1.978, -1.153, 8.066], [-6.312, 5.914, 8.084], [-6.315, -1.195, 8.152], [-4.156, -0.014, 8.379], [-4.198, 7.192, 8.771], [-1.994, 3.632, 8.767], [-6.298, 3.49, 8.864], [-8.246, -7.112, 8.851], [-6.137, -3.589, 9.101], [-8.411, -0.013, 9.089], [-5.253, 7.824, 10.973], [-2.266, 3.362, 11.247], [-6.037, 2.746, 11.302], [-9.747, 4.093, 11.378], [-6.801, -3.245, 11.564], [-9.044, 0.005, 11.612], [-2.705, -1.02, 12.553], [-8.632, -4.636, 12.59], [-6.864, 0.862, 12.794], [-7.374, 4.292, 12.815], [-2.344, 5.265, 12.953], [-5.108, 6.348, 13.002], [-10.179, 2.024, 13.094], [-5.81, -1.83, 13.421], [-7.955, 2.361, 14.668], [-3.59, -2.54, 14.713], [-1.387, 3.575, 14.794], [-3.471, 1.906, 15.228], [-5.794, 3.886, 15.606], [-7.822, -1.948, 15.608], [-1.827, -0.683, 15.74], [-5.379, -4.36, 15.785], [-9.602, 0.429, 15.789], [-4.877, -1.281, 16.785], [-9.12, 3.473, 16.81], [-2.817, 4.592, 16.816], [-4.303, 7.094, 16.716], [-6.492, 1.14, 16.756], [-8.5, -4.897, 16.794], [-2.564, 8.88, 17.959], [-4.653, 2.899, 17.976], [-6.708, -3.085, 17.912], [-2.83, -0.894, 18.905], [-7.015, 3.85, 18.963], [-9.106, -2.192, 18.964], [-6.424, 6.703, 18.892], [-8.525, 0.713, 18.988], [-2.264, 1.941, 18.856], [-6.094, -1.482, 20.068], [-10.169, 3.258, 20.124], [-3.824, 4.397, 20.256], [-3.39, 7.337, 20.158], [-5.376, 1.363, 20.17], [-7.364, -4.731, 20.088], [-3.72, -2.47, 20.955], [-7.771, 2.328, 21.17], [-1.396, 3.377, 21.057]]}, "structure_relaxed_in_r2scan": {"lattice_angstrom": [[-2.085, 10.835, 0.0], [-8.341, -7.223, 0.0], [0.131, 2.598, 40.549]], "species": ["Sn", "Sn", "Sn", "Sn", "Sn", "Sn", "Sn", "Sn", "Sn", "Sn", "Sn", "Pt", "Pt", "Pt", "Sn", "Sn", "Sn", "Sn", "S", "Sn", "Sn", "Sn", "S", "S", "S", "S", "S", "S", "S", "Cd", "Cd", "Cd", "Cd", "Cd", "Cd", "Cd", "S", "S", "S", "S", "S", "S", "S", "Cd", "Cd", "Cd", "Cd", "Cd", "Cd", "Cd", "S", "S", "S", "S", "S", "S", "S", "Cd", "Cd", "Cd", "Cd", "Cd", "Cd", "Cd", "S", "S", "S", "S", "S", "S", "S", "Cd", "Cd", "Cd", "Cd", "Cd", "Cd", "Cd", "S", "S", "S", "S", "S", "S", "S", "Cd", "Cd", "Cd", "Cd", "Cd", "Cd", "Cd", "S", "S", "S", "S", "S", "S", "S", "Cd", "Cd", "Cd", "Cd", "Cd", "Cd", "Cd", "S", "S", "S", "S", "S", "S", "S", "Cd", "Cd", "Cd", "Cd", "Cd", "Cd", "Cd", "S", "S", "S", "S", "S", "S", "Sn", "Sn", "Sn", "Sn", "Sn", "Sn", "Sn", "Sn", "Pt", "Pt", "Pt", "Sn", "Sn", "Sn", "Sn", "Sn", "Sn", "Sn", "Sn", "Sn", "Sn", "Sn", "Sn", "Pt", "Pt", "Pt", "Sn", "Sn", "Sn", "Sn", "Sn", "Sn", "Sn", "Sn", "Sn", "Sn", "Sn", "Sn", "Pt", "Pt", "Pt"], "cartesian_positions_angstrom": [[-4.147, 7.38, -18.347], [-3.364, -0.787, -18.278], [-8.227, -4.593, -18.267], [-7.5, 3.91, -18.298], [-1.42, 5.117, -18.269], [-5.889, 1.482, -18.001], [-5.077, -3.972, -17.374], [-9.18, 0.898, -17.165], [-6.711, -1.545, -17.142], [-0.419, -0.285, -17.109], [-4.333, 4.164, -16.583], [-2.733, 6.354, -16.332], [-6.857, -5.795, -16.178], [-4.665, -0.001, -16.059], [-3.395, 2.054, -14.842], [-2.449, -1.048, -15.039], [-6.409, 5.356, -14.909], [-7.971, 2.76, -14.952], [-4.288, 7.284, -14.782], [-8.758, -4.655, -14.694], [-9.206, -1.697, -14.691], [-6.746, -0.017, -14.45], [-4.146, 2.41, -12.302], [-2.116, -1.072, -12.361], [-6.373, 5.922, -12.337], [-1.911, 5.933, -12.227], [-8.429, 2.407, -12.257], [-8.376, -4.815, -12.14], [-6.22, -1.147, -12.084], [-4.117, 7.203, -12.021], [-6.304, 3.539, -11.436], [-6.262, -3.595, -11.416], [-4.123, 0.051, -11.322], [-0.038, -0.015, -11.371], [-2.136, 3.602, -11.287], [-8.34, 0.04, -11.249], [-4.181, 7.224, -9.156], [-6.237, 3.621, -8.891], [-6.239, -3.629, -8.862], [-4.15, -0.011, -8.799], [-0.026, -0.004, -8.835], [-2.096, 3.632, -8.776], [-8.358, 0.025, -8.743], [-6.169, 6.059, -8.083], [-2.194, 6.088, -8.069], [-2.08, -1.318, -8.066], [-6.257, -1.221, -8.052], [-8.333, -4.814, -8.044], [-8.33, 2.464, -8.041], [-4.181, 2.399, -8.033], [-8.341, -4.816, -5.5], [-2.085, 6.019, -5.5], [-6.256, -1.204, -5.5], [-8.341, 2.408, -5.5], [-2.085, -1.204, -5.5], [-4.17, 2.408, -5.5], [-6.256, 6.019, -5.5], [-6.256, -3.612, -4.666], [-8.341, 0.0, -4.666], [-4.17, 0.0, -4.666], [-6.256, 3.612, -4.666], [0.0, 0.0, -4.666], [-2.085, 3.612, -4.666], [-4.17, 7.223, -4.666], [-6.256, -3.612, -2.112], [-8.341, 0.0, -2.112], [-4.17, 0.0, -2.112], [-6.256, 3.612, -2.112], [0.0, 0.0, -2.112], [-2.085, 3.612, -2.112], [-4.17, 7.223, -2.112], [-8.341, -4.816, -1.277], [-2.085, 6.019, -1.277], [-6.256, -1.204, -1.277], [-8.341, 2.408, -1.277], [-2.085, -1.204, -1.277], [-4.17, 2.408, -1.277], [-6.256, 6.019, -1.277], [-8.341, -4.816, 1.277], [-2.085, 6.019, 1.277], [-6.256, -1.204, 1.277], [-8.341, 2.408, 1.277], [-2.085, -1.204, 1.277], [-4.17, 2.408, 1.277], [-6.256, 6.019, 1.277], [-6.256, -3.612, 2.112], [-8.341, 0.0, 2.112], [-4.17, 0.0, 2.112], [-6.256, 3.612, 2.112], [0.0, 0.0, 2.112], [-2.085, 3.612, 2.112], [-4.17, 7.223, 2.112], [-6.256, -3.612, 4.666], [-8.341, 0.0, 4.666], [-4.17, 0.0, 4.666], [-6.256, 3.612, 4.666], [0.0, 0.0, 4.666], [-2.085, 3.612, 4.666], [-4.17, 7.223, 4.666], [-8.341, -4.816, 5.5], [-2.085, 6.019, 5.5], [-6.256, -1.204, 5.5], [-8.341, 2.408, 5.5], [-2.085, -1.204, 5.5], [-4.17, 2.408, 5.5], [-6.256, 6.019, 5.5], [-4.128, 2.432, 8.01], [-8.212, -4.727, 8.029], [-2.084, 6.039, 8.043], [-8.372, 2.333, 8.032], [-1.982, -1.158, 8.047], [-6.301, 5.918, 8.06], [-6.307, -1.193, 8.13], [-4.15, -0.011, 8.417], [-4.169, 7.182, 8.8], [-1.982, 3.628, 8.81], [-6.294, 3.502, 8.889], [-8.248, -7.113, 8.867], [-6.123, -3.59, 9.123], [-8.403, 0.012, 9.092], [-5.264, 7.773, 10.958], [-2.312, 3.313, 11.253], [-6.048, 2.814, 11.318], [-9.754, 4.08, 11.35], [-6.838, -3.236, 11.559], [-9.022, 0.05, 11.585], [-2.683, -1.079, 12.568], [-8.658, -4.659, 12.603], [-6.854, 0.871, 12.777], [-7.428, 4.304, 12.848], [-2.372, 5.227, 12.986], [-5.105, 6.342, 13.029], [-10.14, 2.032, 13.091], [-5.83, -1.806, 13.408], [-7.933, 2.327, 14.688], [-3.635, -2.548, 14.718], [-1.398, 3.574, 14.808], [-3.453, 1.887, 15.298], [-5.746, 3.873, 15.594], [-7.844, -1.944, 15.595], [-1.85, -0.663, 15.747], [-5.407, -4.377, 15.82], [-9.615, 0.375, 15.788], [-4.903, -1.252, 16.777], [-9.131, 3.451, 16.817], [-2.829, 4.586, 16.84], [-4.283, 7.092, 16.681], [-6.488, 1.158, 16.791], [-8.488, -4.888, 16.814], [-2.581, 8.873, 17.927], [-4.647, 2.884, 18.002], [-6.706, -3.07, 17.921], [-2.849, -0.879, 18.886], [-7.038, 3.83, 18.959], [-9.112, -2.203, 18.948], [-6.412, 6.706, 18.853], [-8.531, 0.721, 18.983], [-2.234, 1.95, 18.878], [-6.092, -1.46, 20.074], [-10.192, 3.234, 20.132], [-3.833, 4.399, 20.274], [-3.38, 7.352, 20.146], [-5.359, 1.398, 20.221], [-7.348, -4.73, 20.095], [-3.727, -2.469, 20.934], [-7.767, 2.326, 21.182], [-1.381, 3.398, 21.081]]}}], "notes_on_the_results": {"notes": ["in cell 1 the two interfaces together are rich in the semiconductor's anions, as the search could choose among a face's endings and add atoms; a real contact with fewer to draw on could have another barrier", "at electron barriers under 0.18 eV the Fermi level is inside r²SCAN's own conduction band, whose electrons may hold the barrier up", "the search could add or remove atoms at the chemical potentials given, as if from a reservoir, and the interface energy includes what that gained; had the two crystals been their only source, with pure elements left over, the same cells would give 1.06 J/m², or less if those elements reacted in turn", "the calculated gap is 0.2 to 0.4 eV narrower than the measured one"]}, "run_times": ["structure search with the learned potential PET-MAD (197 atoms): 799 s on 16 vCPUs (AMD EPYC).", "structure search with the learned potential PET-MAD (167 atoms): 1,059 s on 16 vCPUs (AMD EPYC).", "r²SCAN relaxation of a contact's cell in our DFT code (167 atoms): 354 s on 32 vCPUs (Intel Xeon).", "r²SCAN single point of a contact's cell in our DFT code (167 atoms): 420 s on 60 vCPUs (Intel Xeon).", "r²SCAN single point of the bulk semiconductor in our DFT code (4 atoms): 4 s on 16 vCPUs (Intel Xeon).", "r²SCAN single points of the bulk references in our DFT code, 5 runs (2 to 32 atoms): 5 to 40 s each on 8 vCPUs (AMD EPYC, Intel Xeon).", "r²SCAN single points of the bulk references in our DFT code (1 atoms): 4 s on 16 vCPUs (AMD EPYC)."]}